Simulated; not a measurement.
{"formula": "K5PtO2Te", "space_group": "P4/mmm", "property": "effective masses", "method": {"name": "r²SCAN+rVV10 without spin–orbit coupling or phonons, as the bare bands' conductivity masses, averaged over each edge's carriers at 300 K", "program": "The DFT code and BoltzTraP2 26.3.1"}, "notes": ["A carrier's mass is the harmonic mean over directions.", "The distance to the next band is the least at one k-point, among the states within 0.1 eV of the edge.", "The masses are averaged over magnetic domains.", "Spin–orbit coupling on its heavy atoms can change the masses markedly.", "The moments are held in their order, which a real crystal may have lost at 300 K. Another order, even of nearly the same energy, can halve or double a heavy mass.", "Values are capped at 50 mₑ. A heavier mass is only rough, and the interpolation's noise can make it far too light.", "The remaining notes are on the crystal's structure and ground state.", "Without a U, the gap in r²SCAN+rVV10 of a compound with moments on an open d shell can be several times too narrow.", "The magnetic orders were compared without spin–orbit coupling, which is strong on Pt, and can change which is lowest.", "r²SCAN+rVV10 can choose the wrong magnetic order, or give one to a crystal that really has none."], "caution": "Some of these results are doubtful; see the notes after them.", "values": {"electron_mass_mₑ": "over 50", "electron_masses_by_direction_mₑ": {"in the ab plane": "over 50", "along c": "over 50"}, "electron_density_of_states_mass_mₑ": 17, "effective_density_of_conduction_states_at_300_K_per_cm3": 1.8e+21, "distance_to_the_next_conduction_band_of_its_spin_eV": 0.32, "hole_mass_mₑ": 12, "hole_masses_by_direction_mₑ": {"in the ab plane": 8.2, "along c": "over 50"}, "hole_density_of_states_mass_mₑ": 7.4, "effective_density_of_valence_states_at_300_K_per_cm3": 5e+20, "distance_to_the_next_valence_band_of_its_spin_eV": 0.25}, "structure": {"cell": {"a": 5.35, "c": 9.059}, "sites": [["K", "1a", 0, 0, 0], ["K", "4i", 0, 0.5, 0.2696], ["Pt", "1b", 0, 0, 0.5], ["O", "2g", 0, 0, 0.2868], ["Te", "1c", 0.5, 0.5, 0]], "relaxed_in": "r²SCAN+rVV10", "starting_structure": "a calculated one from the Alexandria database"}, "ground_state": {"method": "r²SCAN+rVV10", "program": "dft", "energy_above_hull_meV_per_atom": 0, "magnetic_order": "antiferromagnetic"}, "notes_on_the_results": {"notes": ["Electrons: 60 mₑ in the ab plane and 150 along c, with a harmonic mean of 75. Their density-of-states mass, with all bands and valleys, is 17.0 mₑ. At the edge's own wavevector, the next band of its spin lies 0.91 eV higher. Among the states within 0.1 eV of the edge, that vertical distance falls to about 0.32 eV.", "Holes: 8.16 mₑ in the ab plane and 66 along c, with a harmonic mean of 11.5. Their density-of-states mass, with all bands and valleys, is 7.37 mₑ. At the edge's own wavevector, the next band of its spin lies 0.27 eV lower. Among the states within 0.1 eV of the edge, that vertical distance falls to about 0.25 eV.", "The gap of these bands, 0.33 eV, is well under HSE06's, 1.67, but HSE06 can overstate the gaps of such compounds, so either may be the nearer.", "The real crystal may be a metal, without these band edges.", "The magnetic cell is twice as large as the crystal's primitive cell. That folds the bands, so the next band can be the same one, brought from another wavevector.", "The remaining notes are on the crystal's structure and ground state.", "In its magnetic order, a distortion shifts atoms by up to 0.04 Å, which is averaged out in the structure that is given."], "on_the_method": {"known_error": "We have no test on magnets or on bands as narrow as its electrons' and holes', whose masses depend strongly on the functional, and whose real carriers often hop as small polarons."}}, "run_times": {"this_property": ["r²SCAN+rVV10 single point with band energies, 5 runs (18 atoms, 128 k-points, spin-polarised): from 30 s (bands at 1 k-point) to 2.0 min (bands at 320 k-points) on 16 vCPUs, summing to 4.6 min.", "BoltzTraP2, band interpolation and Boltzmann transport (18 atoms, 8 bands, 82 irreducible k-points): 4 s on 4 vCPUs (Intel Xeon).", "Together these used 74 vCPU-minutes."]}}